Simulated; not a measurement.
{"formula": "Fe2Ge3O8", "space_group": "C2/m", "property": "relaxed structure and formation energy", "method": {"name": "r²SCAN+U (U = 2.5 eV on Fe)", "program": "dft", "known_error": "On oxides and halides with a U in our tests, it missed measured formation enthalpies by 0.03 eV per atom and volumes by 1% on average. Its competing phases and elements may have used any of our builds. Put on one zero, their energies agreed within 0.13 meV per atom in nine of ten, but about one magnetic run in fifty ended in another state."}, "notes": ["A learned potential took the relaxation's first steps, and DFT finished it. No distortion of lower symmetry was looked for, except any that an order of spins or orbitals brings, so the crystal may be unstable against one.", "The hull is built from a list of measured and predicted phases of these elements, in the same method. Most of those were relaxed by a learned potential and then loosely by DFT, which in a few left the potential's cell as it was.", "The energies of the metals with a U, and of O₂, F₂ and Cl₂, each have a shift that is fitted to measured formation enthalpies.", "A label such as Ge1 counts that element's sites, in the structure's order.", "The formation energy is relative to Fe's fitted energy, diamond Ge and O₂'s fitted energy.", "Our list of phases has no other structure of this formula, so none was compared.", "Its gap is called direct or indirect in the zone of the magnetic cell, which is twice as large as the crystal's primitive cell and folds its bands.", "In our tests on oxides, the gap in r²SCAN with a U missed measured ones by 0.5 eV on average, and was about as often too wide as too narrow.", "r²SCAN+U can choose the wrong magnetic order, or give one to a crystal that really has none."], "caution": "Some of these results are doubtful; see the notes after them.", "structure": {"cell": {"a": 10.103, "b": 5.729, "c": 4.903, "beta": 103.5}, "sites": [["Fe", "4i", 0.2861, 0, 0.8776], ["Ge", "2a", 0, 0, 0], ["Ge", "4h", 0, 0.2583, 0.5], ["O", "4i", 0.099, 0, 0.3753], ["O", "4i", 0.3962, 0, 0.593], ["O", "8j", 0.1102, 0.2247, 0.8705]], "relaxed_in": "r²SCAN+U (U = 2.5 eV on Fe)", "before_relaxation": {"source": "a calculated one from the Alexandria database", "space_group": "C2/m", "cell": {"a": 10.264, "b": 5.814, "c": 4.97, "beta": 103.86}, "sites": [["Fe", "4i", 0.2858, 0, 0.8783], ["Ge", "2a", 0, 0, 0], ["Ge", "4h", 0, 0.259, 0.5], ["O", "4i", 0.0991, 0, 0.3765], ["O", "4i", 0.3963, 0, 0.5924], ["O", "8j", 0.1111, 0.2244, 0.8722]]}}, "values": {"formation_energy_eV_per_atom": -1.774, "energy_above_hull_meV_per_atom": 36, "band_gap_eV": 1.85, "gap_is_direct": false, "least_direct_gap_eV": 1.94, "density_g_per_cm3": 5.51, "volume_Å3_per_atom": 10.61, "magnetic_order": "antiferromagnetic", "kind_of_order_is_decided_in_this_method": true, "net_moment_μB_per_formula_unit": 0.0, "dimensions_of_bonding": 3, "is_polar": false, "nearest_neighbours_Å": {"Ge–O": 1.86, "Fe–O": 1.98}, "neighbours": {"Fe": "6 O (5 at 1.98 to 2.19 and 1 at 2.73 Å) [distorted FeO₆ trigonal prism]", "Ge1": "6 O (2 at 1.88 and 4 at 1.91 Å) [GeO₆ octahedron, angles 84 to 96°]", "Ge2": "6 O (2 at 1.86, 2 at 1.91 and 2 at 1.96 Å) [GeO₆ octahedron, angles 82 to 97°]", "O1": "3 Ge (1 at 1.88 and 2 at 1.96 Å) and 1 Fe at 2.73 Å", "O2": "2 Ge at 1.86 Å and 1 Fe at 1.98 Å", "O3": "2 Ge at 1.91 Å (97° apart) and 2 Fe at 2.12 and 2.19 Å"}, "shortest_distances_of_other_pairs_Å": {"Ge–Ge": 2.77, "Fe–Ge": 3.09, "Fe–Fe": 3.25}, "lowest_mixture_of_other_formulas": [{"formula": "Fe2GeO4", "space_group": "Fd-3m", "share_of_atoms": 0.538, "formation_energy_eV_per_atom": -1.718, "structure_is_from": "the Materials Project"}, {"formula": "GeO2", "space_group": "P4_2/mnm", "share_of_atoms": 0.462, "formation_energy_eV_per_atom": -1.917, "structure_is_from": "the Materials Project"}], "energy_above_that_mixture_meV_per_atom": 36}, "notes_on_the_results": {"notes": ["Through its 6 O, Fe shares edges with 2 Fe and 3 Ge, and corners with 7 Ge. Through its 6 O, Ge1 shares edges with 2 Fe and 4 Ge, and corners with 6 Fe. Through its 6 O, Ge2 shares edges with 2 Fe and 4 Ge, and corners with 4 Fe.", "The relaxed crystal is itself among the listed phases, one from Alexandria.", "Occupations of the d shells' natural orbitals, out of 1 for each spin, with U = 2.5 eV on Fe: Fe, majority 1.00 × 4, 0.99 and minority 0.99, 0.09, 0.08, 0.05, 0.03.", "The electrons with a U may settle in several states, and this is the lowest that a search found in this cell."]}, "run_times": {"relaxation_and_ground_state": ["The learned potential PET-OMat, first guess at the structure, which DFT may not use (13 atoms): 7 s on 4 vCPUs (Intel Xeon).", "r²SCAN+U single point, 17 runs: from 8 s (13 atoms, 72 k-points, spin-polarised) to 39 s (13 atoms, 320 k-points, spin-polarised) on 4 vCPUs, summing to 5.4 min.", "r²SCAN+U single point, 4 runs (26 atoms, 32 k-points, spin-polarised, light settings): 9 to 11 s each on 16 vCPUs (AMD EPYC), summing to 39 s.", "r²SCAN+U single point (26 atoms, 160 k-points, spin-polarised): 4 s on one H100 GPU.", "r²SCAN+U search for the lowest filling of the orbitals, 2 runs (spin-polarised, light settings): 9 s (26 atoms, 15 k-points) and 29 s (13 atoms, 24 k-points) on 4 vCPUs (AMD EPYC).", "r²SCAN+U relaxation (13 atoms, 72 k-points, spin-polarised, 6 steps): 17 s on 4 vCPUs (Intel Xeon 6975P-C).", "r²SCAN+U single point with band energies, 2 runs (26 atoms, 160 k-points, spin-polarised): 41 s (bands at 27 k-points) and 43 s (bands at 86 k-points) on 16 vCPUs (AMD EPYC).", "r²SCAN+U single point with band energies (26 atoms, 160 k-points, bands at 15 k-points, spin-polarised): 43 s on 4 vCPUs (Intel Xeon 6975P-C).", "Together these used 61 vCPU-minutes and 4 s of an H100."]}}